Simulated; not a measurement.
{"material": "amorphous Ta₀.₉Si₀.₁O₂.₄₅ on SiGe", "family": "amorphous insulators on silicon, germanium and other cubic channels", "design": {"channel": "SiGe", "host": "Ta", "guest": "Si", "share": 0.1, "nitrogen": 0}, "what": "one periodic stack of amorphous Ta₀.₉Si₀.₁O₂.₄₅ and SiGe(001), with two interfaces", "formula": "Ta30Ge44O97Si47", "method": "A stack is periodic, with two abrupt interfaces on SiGe(001), and has no native oxide, interlayer, hydrogen or fixed charge. The insulator has just enough extra anions to take the electrons of the faces' cut bonds. The channel is an unstrained, ordered cell of eight atoms, and not a random alloy. The insulator was melted and quenched between the faces by the learned potential PET-MAD, with every mass set to 25 u, under restraints that keep the channel whole, its back bonds free of anions, the anions apart and the film unpolarised. Then r²SCAN relaxed it for up to about eight steps at one k-point, with the channel's inner planes held, and lined up the two sides by the potentials at their atoms. The insulator's edges are medians over 6 cells of the glass alone, which PET-MAD quenched and r²SCAN relaxed. They are from PBE0 with 1/ε∞ of exact exchange, in one snapshot of PET-MAD's zero-point and 300 K vibrations. The channel's edges are HSE06's at r²SCAN's lattice, with the valence edge raised as spin–orbit coupling raises r²SCAN's. The code is our DFT code, but for the channel's lattice and spin–orbit shift and the glass's ε∞, which are VASP's.", "check_against_measurements": {"summary": "This method failed its check, against internal photoemission from one group on 12 channels and photoemission from seven groups on silicon. Between channels, a change in the insulator's conduction edge over the channel's valence edge was 0.68 eV off (root mean square), where 0.5 was allowed and predicting no change gives 0.70. A change of insulator was 0.69 eV off for electrons, against 0.64, and 0.87 for holes, against 0.92. Without silica, both were about twice as far off as predicting no change. Against internal photoemission, the conduction edges of insulators other than silica lay 0.5 eV too low on silicon, on average, and 0.5 eV too high on germanium. Barriers for holes were 0.7 eV too high on average, and Al₂O₃'s and HfO₂'s on silicon 0.9 to 2.3 eV too high. Nine of the alloy channels weren't compared, SiGe among them. The channel's gap, which the barrier for electrons subtracts, is unchecked, as are the density, the permittivity and the bonds.", "properties": {}}, "caveats": ["The potential feels no long-range field, and it sets where the ions near the interface end up, and so the interface's dipole. Melting eight pairs again in r²SCAN moved their mean barriers by up to 0.7 eV, and the standard errors leave that out.", "A stack has a gap if r²SCAN gives it over 0.3 eV at its one k-point. The others are averaged in, and the mean is unsound if they are the majority.", "By our own rule, a cell is partly crystallised if its cations' strongest Bragg peak is over half a perfect crystal's. Glassy ones have 0.15 to 0.4 of it, and some lie between.", "The hybrid's gaps of these glasses can miss those of real films by about 2 eV either way. Silica's is 9.9 eV against a measured 8.9 (Afanas'ev and Stesmans, 2000)."], "this_stack": {"electron_barrier_ev": 1.135, "hole_barrier_ev": 3.772, "r2scan_gap_at_one_k_point_ev": 1.155}, "mean_of_all_stacks": {"electron_barrier_ev": 1.037, "hole_barrier_ev": 3.871, "percent_with_a_gap": 90.0}, "partly_crystallised": false, "strongest_bragg_peak_of_the_cations": 0.286, "mean_atom_of_the_channel_faces": {"bonds_to_insulator_anions": 2.0, "bonds_to_insulator_cations": 0.0, "bonds_along_the_face": 0.0, "share_with_under_four_bonds": 0.0}, "largest_force_left_ev_angstrom": 0.09, "quench_ps": 13.8, "structure_from_learned_potential": {"lattice_angstrom": [[11.106, 0.0, 0.0], [0.0, 11.106, 0.0], [0.0, 0.0, 34.201]], "sites_fractional": [["Si", 0.9775, 0.9832, 0.4058], ["Ge", 0.2633, 0.2564, 0.4124], ["Si", 0.0366, 0.5204, 0.4084], ["Ge", 0.2315, 0.7318, 0.3968], ["Si", 0.5324, 0.0124, 0.4079], ["Ge", 0.7311, 0.2306, 0.4026], ["Si", 0.4683, 0.4721, 0.4095], ["Ge", 0.7731, 0.7776, 0.4011], ["Si", 0.1252, 0.3716, 0.368], ["Ge", 0.3816, 0.1169, 0.3697], ["Si", 0.1119, 0.8773, 0.3636], ["Ge", 0.3809, 0.613, 0.3638], ["Si", 0.6123, 0.3766, 0.3674], ["Ge", 0.88, 0.123, 0.3639], ["Si", 0.623, 0.8784, 0.3629], ["Ge", 0.886, 0.619, 0.3679], ["Si", 0.0045, 0.2509, 0.3258], ["Ge", 0.2469, 0.0017, 0.3265], ["Si", 0.999, 0.7465, 0.3241], ["Ge", 0.2455, 0.4952, 0.3244], ["Si", 0.4991, 0.2472, 0.3261], ["Ge", 0.7477, 0.0026, 0.3232], ["Si", 0.5022, 0.7469, 0.3252], ["Ge", 0.7454, 0.5001, 0.3275], ["Si", 0.1223, 0.125, 0.2841], ["Ge", 0.3778, 0.375, 0.2841], ["Si", 0.1223, 0.625, 0.2841], ["Ge", 0.3778, 0.875, 0.2841], ["Si", 0.6223, 0.125, 0.2841], ["Ge", 0.8778, 0.375, 0.2841], ["Si", 0.6223, 0.625, 0.2841], ["Ge", 0.8778, 0.875, 0.2841], ["Si", 0.0027, 0.0, 0.2435], ["Ge", 0.2472, 0.25, 0.2435], ["Si", 0.0027, 0.5, 0.2435], ["Ge", 0.2472, 0.75, 0.2435], ["Si", 0.5027, 0.0, 0.2435], ["Ge", 0.7472, 0.25, 0.2435], ["Si", 0.5027, 0.5, 0.2435], ["Ge", 0.7472, 0.75, 0.2435], ["Si", 0.1223, 0.375, 0.203], ["Ge", 0.3778, 0.125, 0.203], ["Si", 0.1223, 0.875, 0.203], ["Ge", 0.3778, 0.625, 0.203], ["Si", 0.6223, 0.375, 0.203], ["Ge", 0.8778, 0.125, 0.203], ["Si", 0.6223, 0.875, 0.203], ["Ge", 0.8778, 0.625, 0.203], ["Si", 0.0027, 0.25, 0.1624], ["Ge", 0.2472, 0.0, 0.1624], ["Si", 0.0027, 0.75, 0.1624], ["Ge", 0.2472, 0.5, 0.1624], ["Si", 0.5027, 0.25, 0.1624], ["Ge", 0.7472, 0.0, 0.1624], ["Si", 0.5027, 0.75, 0.1624], ["Ge", 0.7472, 0.5, 0.1624], ["Si", 0.1223, 0.125, 0.1218], ["Ge", 0.3778, 0.375, 0.1218], ["Si", 0.1223, 0.625, 0.1218], ["Ge", 0.3778, 0.875, 0.1218], ["Si", 0.6223, 0.125, 0.1218], ["Ge", 0.8778, 0.375, 0.1218], ["Si", 0.6223, 0.625, 0.1218], ["Ge", 0.8778, 0.875, 0.1218], ["Si", 0.0064, 0.9941, 0.0816], ["Ge", 0.2417, 0.256, 0.0814], ["Si", 0.9973, 0.5035, 0.08], ["Ge", 0.248, 0.7514, 0.0794], ["Si", 0.5007, 0.0007, 0.0809], ["Ge", 0.7437, 0.2579, 0.0801], ["Si", 0.5014, 0.5037, 0.08], ["Ge", 0.7484, 0.7511, 0.0799], ["Si", 0.1169, 0.3795, 0.0398], ["Ge", 0.3728, 0.1303, 0.0432], ["Si", 0.121, 0.8734, 0.0372], ["Ge", 0.3788, 0.6269, 0.039], ["Si", 0.6185, 0.386, 0.0365], ["Ge", 0.8842, 0.1267, 0.046], ["Si", 0.6191, 0.8732, 0.0398], ["Ge", 0.8812, 0.6339, 0.0369], ["Si", 0.014, 0.2297, 0.0031], ["Ge", 0.2284, 0.0306, 0.0006], ["Si", 0.031, 0.7252, 0.9943], ["Ge", 0.2426, 0.5054, 0.9974], ["Si", 0.5144, 0.2296, 0.0036], ["Ge", 0.7392, 0.0245, 0.0048], ["Si", 0.5111, 0.7427, 0.9978], ["Ge", 0.7251, 0.5417, 0.9941], ["O", 0.1324, 0.6242, 0.4201], ["O", 0.9573, 0.8841, 0.8741], ["O", 0.1801, 0.1265, 0.7189], ["Ta", 0.1459, 0.2024, 0.6706], ["O", 0.347, 0.2441, 0.8861], ["O", 0.8025, 0.2483, 0.7204], ["O", 0.2748, 0.9474, 0.774], ["O", 0.2232, 0.9445, 0.8498], ["Ta", 0.4487, 0.5988, 0.8695], ["O", 0.764, 0.6844, 0.5211], ["O", 0.1939, 0.8112, 0.9162], ["O", 0.7766, 0.5879, 0.7785], ["Ta", 0.5558, 0.0501, 0.842], ["O", 0.5016, 0.9126, 0.8097], ["O", 0.3989, 0.7638, 0.7377], ["O", 0.0338, 0.0613, 0.4411], ["O", 0.977, 0.2442, 0.4939], ["O", 0.462, 0.2471, 0.9599], ["O", 0.6153, 0.8637, 0.7403], ["O", 0.4369, 0.8268, 0.9675], ["O", 0.305, 0.4426, 0.9581], ["O", 0.4132, 0.0041, 0.8844], ["O", 0.2166, 0.2064, 0.4616], ["O", 0.1296, 0.6227, 0.9856], ["O", 0.2198, 0.721, 0.7772], ["Ta", 0.2734, 0.1114, 0.8573], ["O", 0.0867, 0.9513, 0.5049], ["Ta", 0.1892, 0.8545, 0.5338], ["O", 0.4072, 0.6841, 0.8227], ["O", 0.6989, 0.335, 0.785], ["O", 0.2353, 0.15, 0.6265], ["Ta", 0.8154, 0.1963, 0.9293], ["O", 0.0955, 0.3728, 0.848], ["O", 0.1384, 0.4161, 0.7434], ["O", 0.3297, 0.9549, 0.5139], ["O", 0.5151, 0.4749, 0.8295], ["O", 0.2709, 0.7383, 0.5049], ["Ta", 0.1652, 0.8471, 0.8071], ["Ta", 0.8748, 0.3812, 0.6937], ["O", 0.6102, 0.5182, 0.5274], ["Ta", 0.6974, 0.7135, 0.7502], ["O", 0.8587, 0.7882, 0.734], ["O", 0.52, 0.7445, 0.4983], ["Ta", 0.1133, 0.0574, 0.597], ["O", 0.3344, 0.2893, 0.7521], ["O", 0.9184, 0.2183, 0.8062], ["O", 0.0256, 0.1042, 0.6432], ["Ta", 0.6654, 0.4858, 0.8062], ["O", 0.7838, 0.2704, 0.45], ["Ta", 0.4952, 0.2988, 0.9086], ["O", 0.4335, 0.065, 0.7373], ["O", 0.1153, 0.1478, 0.8806], ["Ta", 0.8615, 0.5154, 0.8965], ["O", 0.7643, 0.4799, 0.8525], ["Ta", 0.3707, 0.6264, 0.7715], ["O", 0.4921, 0.9543, 0.4488], ["O", 0.1857, 0.1574, 0.8089], ["O", 0.3111, 0.8107, 0.4329], ["Ta", 0.2897, 0.1304, 0.7642], ["O", 0.9158, 0.4487, 0.7418], ["O", 0.9148, 0.3463, 0.8954], ["Ta", 0.1534, 0.5333, 0.8411], ["O", 0.2502, 0.3382, 0.6822], ["Ta", 0.749, 0.5598, 0.5555], ["O", 0.5607, 0.6114, 0.7688], ["Ta", 0.7659, 0.6074, 0.6495], ["O", 0.8599, 0.7666, 0.6511], ["Si", 0.9359, 0.9119, 0.7469], ["O", 0.7867, 0.0482, 0.9544], ["O", 0.7503, 0.4331, 0.6594], ["Ta", 0.0324, 0.7631, 0.8977], ["Ta", 0.3486, 0.8779, 0.9205], ["O", 0.2184, 0.9279, 0.5846], ["Ta", 0.7372, 0.7952, 0.8551], ["O", 0.8811, 0.6278, 0.5937], ["O", 0.1259, 0.7197, 0.8471], ["O", 0.6147, 0.6532, 0.9796], ["O", 0.8586, 0.0334, 0.7522], ["O", 0.845, 0.4299, 0.5336], ["Ta", 0.8675, 0.3864, 0.4792], ["O", 0.6611, 0.9417, 0.8704], ["O", 0.8788, 0.8857, 0.4203], ["O", 0.8654, 0.1377, 0.8806], ["O", 0.846, 0.6926, 0.8861], ["O", 0.7605, 0.5058, 0.4635], ["Ta", 0.9951, 0.2385, 0.8572], ["O", 0.4325, 0.7432, 0.8988], ["O", 0.1152, 0.1377, 0.9868], ["O", 0.5713, 0.1974, 0.8692], ["O", 0.6671, 0.0987, 0.801], ["O", 0.2885, 0.548, 0.8765], ["O", 0.3697, 0.3739, 0.424], ["Si", 0.0393, 0.5153, 0.7556], ["O", 0.5227, 0.5446, 0.446], ["O", 0.0859, 0.7328, 0.5587], ["O", 0.9775, 0.7704, 0.9526], ["O", 0.981, 0.9297, 0.5925], ["O", 0.0276, 0.894, 0.7095], ["Ta", 0.4597, 0.9094, 0.7574], ["O", 0.6887, 0.6561, 0.6962], ["Ta", 0.6354, 0.6245, 0.4808], ["O", 0.0287, 0.5514, 0.8005], ["O", 0.6228, 0.6794, 0.8579], ["O", 0.062, 0.6352, 0.7286], ["O", 0.1099, 0.1396, 0.5493], ["O", 0.6752, 0.2813, 0.928], ["Ta", 0.9895, 0.7327, 0.6907], ["O", 0.922, 0.2655, 0.9675], ["O", 0.091, 0.7403, 0.6452], ["O", 0.9936, 0.4535, 0.4485], ["O", 0.3531, 0.5139, 0.7284], ["Ta", 0.0926, 0.1286, 0.49], ["O", 0.4016, 0.1225, 0.8166], ["O", 0.7913, 0.5162, 0.9458], ["Ta", 0.7891, 0.1826, 0.7731], ["O", 0.2658, 0.51, 0.8015], ["O", 0.6981, 0.7332, 0.4434], ["Si", 0.272, 0.3946, 0.7257], ["O", 0.6234, 0.1347, 0.0018], ["O", 0.7509, 0.8044, 0.8023], ["Ta", 0.3964, 0.8422, 0.4796], ["O", 0.6296, 0.1159, 0.4174], ["O", 0.2876, 0.0039, 0.9538], ["O", 0.9203, 0.563, 0.6754], ["O", 0.664, 0.5888, 0.6053], ["O", 0.01, 0.3164, 0.6709], ["O", 0.5094, 0.4632, 0.9038], ["O", 0.0156, 0.8938, 0.7865], ["Ta", 0.9877, 0.764, 0.6019], ["O", 0.0259, 0.5687, 0.8915]]}, "structure_after_r2scan": {"lattice_angstrom": [[11.106, 0.0, 0.0], [0.0, 11.106, 0.0], [0.0, 0.0, 34.201]], "sites_fractional": [["Si", 0.9762, 0.9834, 0.4053], ["Ge", 0.2659, 0.2612, 0.4113], ["Si", 0.0365, 0.5213, 0.4075], ["Ge", 0.2303, 0.7326, 0.3973], ["Si", 0.5334, 0.0141, 0.4071], ["Ge", 0.7301, 0.2312, 0.4028], ["Si", 0.4697, 0.4739, 0.4088], ["Ge", 0.7743, 0.7785, 0.4012], ["Si", 0.1254, 0.3717, 0.368], ["Ge", 0.3804, 0.1181, 0.3701], ["Si", 0.113, 0.8773, 0.3641], ["Ge", 0.3809, 0.6168, 0.3644], ["Si", 0.6132, 0.3762, 0.3676], ["Ge", 0.8791, 0.1253, 0.3643], ["Si", 0.6245, 0.8777, 0.3633], ["Ge", 0.8849, 0.6204, 0.3681], ["Si", 0.0043, 0.2513, 0.3254], ["Ge", 0.2472, 0.0013, 0.3262], ["Si", 0.9993, 0.7472, 0.3241], ["Ge", 0.2467, 0.4958, 0.3245], ["Si", 0.4988, 0.2472, 0.326], ["Ge", 0.7481, 0.0025, 0.3232], ["Si", 0.5028, 0.7481, 0.3248], ["Ge", 0.7459, 0.4998, 0.327], ["Si", 0.1223, 0.125, 0.2841], ["Ge", 0.3778, 0.375, 0.2841], ["Si", 0.1223, 0.625, 0.2841], ["Ge", 0.3778, 0.875, 0.2841], ["Si", 0.6223, 0.125, 0.2841], ["Ge", 0.8778, 0.375, 0.2841], ["Si", 0.6223, 0.625, 0.2841], ["Ge", 0.8778, 0.875, 0.2841], ["Si", 0.0027, 0.0, 0.2435], ["Ge", 0.2472, 0.25, 0.2435], ["Si", 0.0027, 0.5, 0.2435], ["Ge", 0.2472, 0.75, 0.2435], ["Si", 0.5027, 0.0, 0.2435], ["Ge", 0.7472, 0.25, 0.2435], ["Si", 0.5027, 0.5, 0.2435], ["Ge", 0.7472, 0.75, 0.2435], ["Si", 0.1223, 0.375, 0.203], ["Ge", 0.3778, 0.125, 0.203], ["Si", 0.1223, 0.875, 0.203], ["Ge", 0.3778, 0.625, 0.203], ["Si", 0.6223, 0.375, 0.203], ["Ge", 0.8778, 0.125, 0.203], ["Si", 0.6223, 0.875, 0.203], ["Ge", 0.8778, 0.625, 0.203], ["Si", 0.0027, 0.25, 0.1624], ["Ge", 0.2472, 0.0, 0.1624], ["Si", 0.0027, 0.75, 0.1624], ["Ge", 0.2472, 0.5, 0.1624], ["Si", 0.5027, 0.25, 0.1624], ["Ge", 0.7472, 0.0, 0.1624], ["Si", 0.5027, 0.75, 0.1624], ["Ge", 0.7472, 0.5, 0.1624], ["Si", 0.1223, 0.125, 0.1218], ["Ge", 0.3778, 0.375, 0.1218], ["Si", 0.1223, 0.625, 0.1218], ["Ge", 0.3778, 0.875, 0.1218], ["Si", 0.6223, 0.125, 0.1218], ["Ge", 0.8778, 0.375, 0.1218], ["Si", 0.6223, 0.625, 0.1218], ["Ge", 0.8778, 0.875, 0.1218], ["Si", 0.0068, 0.9935, 0.082], ["Ge", 0.2426, 0.2542, 0.0815], ["Si", 0.9979, 0.5021, 0.08], ["Ge", 0.249, 0.7504, 0.0799], ["Si", 0.501, 0.0002, 0.0806], ["Ge", 0.7452, 0.2563, 0.0811], ["Si", 0.5003, 0.5041, 0.0807], ["Ge", 0.7467, 0.752, 0.0802], ["Si", 0.1194, 0.3788, 0.0398], ["Ge", 0.375, 0.1303, 0.042], ["Si", 0.1234, 0.8734, 0.0373], ["Ge", 0.3768, 0.6239, 0.039], ["Si", 0.6203, 0.3848, 0.0384], ["Ge", 0.8843, 0.1253, 0.0465], ["Si", 0.6176, 0.8717, 0.0388], ["Ge", 0.8803, 0.6349, 0.0375], ["Si", 0.0185, 0.2265, 0.005], ["Ge", 0.2318, 0.0269, 1.0], ["Si", 0.0325, 0.7251, 0.9962], ["Ge", 0.2427, 0.5031, 0.9975], ["Si", 0.5211, 0.2305, 0.0046], ["Ge", 0.7403, 0.0225, 0.0058], ["Si", 0.5083, 0.7381, 0.9981], ["Ge", 0.7235, 0.5388, 0.9974], ["O", 0.1325, 0.6238, 0.4205], ["O", 0.9341, 0.8549, 0.8708], ["O", 0.189, 0.1233, 0.722], ["Ta", 0.1564, 0.1983, 0.6729], ["O", 0.3627, 0.2432, 0.8871], ["O", 0.8156, 0.2516, 0.7232], ["O", 0.2863, 0.9446, 0.7779], ["O", 0.2389, 0.933, 0.8557], ["Ta", 0.4699, 0.603, 0.8698], ["O", 0.7657, 0.6852, 0.5223], ["O", 0.1918, 0.7947, 0.9176], ["O", 0.7892, 0.594, 0.7841], ["Ta", 0.5682, 0.0461, 0.8437], ["O", 0.5121, 0.9112, 0.8105], ["O", 0.4049, 0.7621, 0.7391], ["O", 0.0312, 0.061, 0.4413], ["O", 0.9809, 0.2451, 0.4942], ["O", 0.4712, 0.2584, 0.9608], ["O", 0.6245, 0.8605, 0.7417], ["O", 0.4266, 0.814, 0.9668], ["O", 0.3037, 0.4485, 0.9566], ["O", 0.4267, 0.0042, 0.8858], ["O", 0.2182, 0.2051, 0.4604], ["O", 0.1277, 0.6207, 0.9871], ["O", 0.2318, 0.7184, 0.7807], ["Ta", 0.2909, 0.1078, 0.8611], ["O", 0.0918, 0.9502, 0.5043], ["Ta", 0.1948, 0.8575, 0.5342], ["O", 0.4228, 0.6846, 0.8228], ["O", 0.7162, 0.3397, 0.7883], ["O", 0.2431, 0.1496, 0.6278], ["Ta", 0.8283, 0.1887, 0.9302], ["O", 0.1159, 0.3704, 0.8508], ["O", 0.1478, 0.418, 0.7439], ["O", 0.3364, 0.9541, 0.5155], ["O", 0.5229, 0.4735, 0.8293], ["O", 0.2734, 0.7397, 0.506], ["Ta", 0.1778, 0.8435, 0.8103], ["Ta", 0.8877, 0.3826, 0.6954], ["O", 0.6121, 0.5194, 0.5286], ["Ta", 0.7111, 0.7142, 0.7522], ["O", 0.8722, 0.7893, 0.7364], ["O", 0.5213, 0.744, 0.4983], ["Ta", 0.1207, 0.0593, 0.5976], ["O", 0.3395, 0.2878, 0.7564], ["O", 0.9318, 0.2187, 0.8086], ["O", 0.0354, 0.1034, 0.6454], ["Ta", 0.6796, 0.4889, 0.8108], ["O", 0.7863, 0.2723, 0.45], ["Ta", 0.5111, 0.3008, 0.9097], ["O", 0.4398, 0.063, 0.7395], ["O", 0.1336, 0.1432, 0.8844], ["Ta", 0.8671, 0.5019, 0.9014], ["O", 0.7705, 0.4631, 0.858], ["Ta", 0.3857, 0.6226, 0.7726], ["O", 0.4928, 0.9537, 0.448], ["O", 0.1932, 0.1477, 0.8126], ["O", 0.3066, 0.8111, 0.4346], ["Ta", 0.2971, 0.1278, 0.7672], ["O", 0.9243, 0.4559, 0.7431], ["O", 0.9356, 0.3383, 0.8974], ["Ta", 0.1694, 0.5312, 0.8427], ["O", 0.2642, 0.3314, 0.6849], ["Ta", 0.7506, 0.5599, 0.5561], ["O", 0.5739, 0.6118, 0.769], ["Ta", 0.7783, 0.6072, 0.6505], ["O", 0.8714, 0.7689, 0.6539], ["Si", 0.9494, 0.9127, 0.7493], ["O", 0.7953, 0.0431, 0.9555], ["O", 0.7652, 0.4335, 0.6605], ["Ta", 0.0281, 0.745, 0.8993], ["Ta", 0.3434, 0.8699, 0.9193], ["O", 0.224, 0.9301, 0.5861], ["Ta", 0.7612, 0.7959, 0.8561], ["O", 0.8854, 0.6332, 0.5954], ["O", 0.1286, 0.7153, 0.8492], ["O", 0.6127, 0.6472, 0.9802], ["O", 0.8737, 0.035, 0.7548], ["O", 0.8477, 0.4324, 0.534], ["Ta", 0.8704, 0.3861, 0.4792], ["O", 0.6728, 0.9341, 0.8713], ["O", 0.8778, 0.8873, 0.4209], ["O", 0.8885, 0.13, 0.8823], ["O", 0.8452, 0.6729, 0.8921], ["O", 0.7611, 0.5059, 0.4644], ["Ta", 0.0161, 0.2334, 0.8592], ["O", 0.4482, 0.7489, 0.8972], ["O", 0.1177, 0.1343, 0.9874], ["O", 0.5836, 0.1925, 0.8703], ["O", 0.6789, 0.0996, 0.8027], ["O", 0.3064, 0.5532, 0.8761], ["O", 0.3706, 0.3776, 0.4246], ["Si", 0.0502, 0.5179, 0.7569], ["O", 0.5249, 0.5451, 0.4459], ["O", 0.0934, 0.735, 0.5607], ["O", 0.9799, 0.7685, 0.9534], ["O", 0.9849, 0.9328, 0.5939], ["O", 0.0405, 0.8957, 0.7117], ["Ta", 0.4684, 0.9071, 0.7586], ["O", 0.7058, 0.654, 0.6988], ["Ta", 0.6376, 0.624, 0.4805], ["O", 0.0428, 0.5472, 0.8023], ["O", 0.6446, 0.6683, 0.855], ["O", 0.0747, 0.6384, 0.7304], ["O", 0.1133, 0.138, 0.5497], ["O", 0.6878, 0.2761, 0.9275], ["Ta", 0.0026, 0.7355, 0.6919], ["O", 0.927, 0.2615, 0.969], ["O", 0.1014, 0.7453, 0.6462], ["O", 0.9925, 0.4545, 0.4478], ["O", 0.3667, 0.5089, 0.7297], ["Ta", 0.0949, 0.1283, 0.4887], ["O", 0.4121, 0.1202, 0.8187], ["O", 0.7968, 0.5011, 0.9504], ["Ta", 0.8022, 0.1851, 0.7758], ["O", 0.2798, 0.5075, 0.8025], ["O", 0.7006, 0.7342, 0.4443], ["Si", 0.2826, 0.3914, 0.7279], ["O", 0.625, 0.1314, 0.999], ["O", 0.7657, 0.8117, 0.8035], ["Ta", 0.3996, 0.843, 0.4793], ["O", 0.6297, 0.1168, 0.4187], ["O", 0.2855, 0.9984, 0.9516], ["O", 0.935, 0.5647, 0.6759], ["O", 0.6719, 0.5887, 0.6076], ["O", 0.024, 0.3161, 0.6738], ["O", 0.5247, 0.4656, 0.9044], ["O", 0.0299, 0.8928, 0.789], ["Ta", 0.995, 0.7678, 0.6032], ["O", 0.0344, 0.5644, 0.895]]}, "definitions": "The barrier for holes is the channel's valence edge less the insulator's, and that for electrons is the insulator's conduction edge less the channel's. By our own rule, the glass's valence edge passes over one filled level for every 20 anions, which in oxides usually puts it 0.2 to 0.7 eV under the highest, and with nitrogen can put it further. Its conduction edge passes over up to as many empty levels that are spread over fewer than ten atoms.", "run_times": ["r²SCAN and HSE06 on the channel's crystal in our DFT code (8 atoms): 40 s on 16 vCPUs (AMD EPYC).", "melt, quench and vibrations of the glass with PET-MAD, 6 runs (100 atoms): 1,555 to 1,980 s each on 4 vCPUs (AMD EPYC).", "r²SCAN relaxation of the glass in our DFT code, 6 runs (100 atoms): 198 to 371 s each on 16 vCPUs (AMD EPYC, Intel Xeon).", "levels of the glass in our DFT code, once with HSE06 and twice with dielectric-dependent PBE0, 6 runs (100 atoms): 230 to 503 s each on 16 vCPUs (AMD EPYC, Intel Xeon).", "melt and quench of the insulator on the channel with PET-MAD, 10 runs (218 atoms): 597 to 1,626 s each on 16 vCPUs (AMD EPYC, Intel Xeon).", "r²SCAN relaxation of the stack in our DFT code, 10 runs (218 atoms): 167 to 745 s each on 16 vCPUs (AMD EPYC, Intel Xeon)."]}